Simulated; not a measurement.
{"formula": "PrY3S6", "space_group": "P2_1/m", "property": "lattice thermal conductivity", "of": {"temperature_K": 300}, "method": {"name": "the phonons' Boltzmann equation with three-phonon, four-phonon and isotope scattering, and wave-like tunnelling between branches, on forces from r²SCAN", "program": "Our DFT code, phono3py 4.13 and FourPhonon 1.3, with our own scripts for the force constants", "known_error": "In our test of r²SCAN near 300 K on 44 crystals that are bonded in three dimensions, it lay typically 13% above single crystals' measured values and 50% above polycrystals', and one in ten was off by a factor of 2."}, "notes": ["The crystal is taken as perfectly ordered, and any mixing of its elements on one kind of site, as in a solid solution, would usually lower the conductivity, and greatly if their masses differ widely.", "The conductivity is a mean over directions, for the perfect lattice as it is at 0 K, whether or not that survives to this temperature.", "The force constants were fitted to the forces in 70 randomly displaced supercells, with Born charges found by perturbation theory in our DFT code with r²SCAN.", "The strongest bonds set the cubic forces' share, which says little of a loosely held atom.", "The carriers' medians are weighted by the heat that each mode carries, and that of the free path needn't be the product of the other two. These medians follow whichever modes still carry the heat, so more scattering can raise them.", "Branches are counted from the lowest at each wavevector.", "The phonons' mesh has 325 wavevectors, and a listed mode's share of the heat is that of all its equivalent wavevectors together. The modes nearest Γ also stand for the longer waves that the mesh misses, so their shares, and those of the lowest frequencies, depend on the mesh.", "Tunnelling between branches is in the conductivity, and is left out of the shares of the heat and of the medians.", "The 4f levels of Pr, which scatter phonons and hold heat in a real crystal, are left out.", "An element's sites are numbered in the order in which the structure lists them.", "Wavevectors q are in the reciprocal axes of the conventional cell.", "Our tests of these vibrations against measurement had no crystal with a partly filled 4f shell in the core.", "The remaining notes are on the crystal's structure and ground state.", "Pr is calculated as trivalent, with its 4f electrons held in the core, so their moment and levels are left out. Its PAW file is pslibrary's, regenerated with an added f projector that was set by agreement with VASP.", "The gap in r²SCAN is typically 20 to 30% too narrow, by our tests."], "values": {"conductivity_W_per_m_K": 3.5, "conductivity_by_axis_W_per_m_K": {"a": 2.5, "b": 4.7, "c": 3.2}, "principal_conductivities_W_per_m_K": [2.5, 3.3, 4.7], "isotopically_pure_conductivity_W_per_m_K": 3.5, "conductivity_in_100_nm_grains_W_per_m_K": 2.4, "conductivity_by_axis_within_one_100_nm_grain_W_per_m_K": {"a": 1.6, "b": 3.5, "c": 2.1}, "frequency_below_which_heat_is_carried_in_100_nm_grains_cm-1": {"50%": 66, "90%": 142}, "percent_of_heat_by_the_lowest_three_branches_in_100_nm_grains": 49, "lattice_thermal_diffusivity_mm2_per_s": 2.2, "isochoric_heat_capacity_MJ_per_m3_K": 1.6, "heat_carriers": {"median_free_path_nm": 35, "median_speed_km_per_s": 2.6, "median_lifetime_ps": 14, "percent_of_heat_capacity_that_carries_half_the_heat": 0.89}, "frequency_below_which_heat_is_carried_cm-1": {"50%": 50, "90%": 123}, "percent_of_heat_by_frequency_cm-1": {"0 to 20": 8, "20 to 40": 28, "40 to 60": 24, "60 to 80": 14, "80 to 100": 8, "100 to 120": 7, "120 to 140": 4, "140 to 160": 2, "160 to 180": 1, "over 180": 4}, "percent_of_heat_by_branch": {"1": 18, "2": 23, "3": 22, "4": 4, "5": 3, "6": 4, "7 to 60": 26}, "modes_that_carry_the_most_heat": [{"branch": 3, "at": "q = (0, 1/13, 0)", "equivalent_wavevectors": 2, "frequency_cm-1": 36, "speed_km_per_s": 5.5, "lifetime_ps": 41, "percent_of_heat": 4.0}, {"branch": 3, "at": "q = (0, 0, 1/5)", "equivalent_wavevectors": 2, "frequency_cm-1": 35, "speed_km_per_s": 5.6, "lifetime_ps": 42, "percent_of_heat": 3.7}, {"branch": 3, "at": "q = (0, 1/13, 1/5)", "equivalent_wavevectors": 4, "frequency_cm-1": 49, "speed_km_per_s": 5.2, "lifetime_ps": 19, "percent_of_heat": 2.6}, {"branch": 3, "at": "q = (1/5, 0, 0)", "equivalent_wavevectors": 2, "frequency_cm-1": 34, "speed_km_per_s": 5.2, "lifetime_ps": 31, "percent_of_heat": 2.5}, {"branch": 1, "at": "q = (0, 0, 1/5)", "equivalent_wavevectors": 2, "frequency_cm-1": 18, "speed_km_per_s": 3.0, "lifetime_ps": 87, "percent_of_heat": 2.2}, {"branch": 2, "at": "q = (0, 1/13, 1/5)", "equivalent_wavevectors": 4, "frequency_cm-1": 28, "speed_km_per_s": 3.0, "lifetime_ps": 42, "percent_of_heat": 2.0}, {"branch": 2, "at": "q = (1/5, 1/13, 0)", "equivalent_wavevectors": 4, "frequency_cm-1": 29, "speed_km_per_s": 3.1, "lifetime_ps": 40, "percent_of_heat": 2.0}, {"branch": 3, "at": "q = (1/5, 1/13, 0)", "equivalent_wavevectors": 4, "frequency_cm-1": 45, "speed_km_per_s": 4.7, "lifetime_ps": 17, "percent_of_heat": 1.9}], "heat_capacity_weighted_anharmonic_linewidth_percent_of_frequency": 1.5, "cubic_forces_at_classical_thermal_displacements_percent_of_harmonic": 17, "four_phonon_percent_of_heat_carrying_phonons_scattering": 4, "tunnelling_percent_of_conductivity": 7}, "structure": {"cell": {"a": 11.099, "b": 4.003, "c": 11.377, "beta": 108.72}, "sites": [["Pr", "2e", 0.0493, 0.25, 0.1947], ["Y", "2e", 0.1616, 0.25, 0.5867], ["Y", "2e", 0.441, 0.25, 0.3325], ["Y", "2e", 0.6803, 0.25, 0.0023], ["S", "2e", 0.118, 0.25, 0.963], ["S", "2e", 0.3951, 0.25, 0.5586], ["S", "2e", 0.4774, 0.25, 0.1114], ["S", "2e", 0.7349, 0.25, 0.7723], ["S", "2e", 0.8038, 0.25, 0.2515], ["S", "2e", 0.9181, 0.25, 0.5937]], "relaxed_in": "r²SCAN", "starting_structure": "a calculated one from the Materials Project"}, "ground_state": {"method": "r²SCAN", "program": "our DFT code", "energy_above_hull_meV_per_atom": 0, "magnetic_order_without_4f_moments": "none"}, "notes_on_the_results": {"notes": ["The direction of the lowest principal value lies 1° from a.", "The conductivity would be 4% higher without four-phonon scattering, and 1% lower in the relaxation-time approximation.", "Our own correction for the longest sound waves, which phono3py's mesh samples poorly, gives 14% of the conductivity.", "The grains' walls are taken to scatter every phonon. The conductivity in grains includes 0.24 W/(m K) of tunnelling, which was calculated again with the walls' scattering added to the modes' widths. The values by axis within one grain include tunnelling.", "Tunnelling isn't calculated again for the mean values without four-phonon scattering and with one isotope of each element, but is held at 0.23 W/(m K).", "By the fitted force constants, the lowest optical mode at Γ is 52 cm⁻¹, moving the atoms mostly along b, with 66% of its kinetic energy on Y (33% on Y1 and 20% on Y3) and 30% on S; and the lowest mode of the waves that double the cell, at q = (1/2, 0, 0), is 31 cm⁻¹, moving the atoms mostly along b, with 39% of its kinetic energy on Y (34% on Y1), 32% on Pr and 29% on S (11% on S5 and 10% on S6). Under 40 cm⁻¹ the fit can be off by tens of cm⁻¹, and can hide a weak instability. A mode can be low because its atoms are heavy, so these shares needn't show which atom is held most loosely.", "A separate calculation of its harmonic spectrum, by frozen waves, found no imaginary mode at its own wavevectors."]}, "run_times": {"this_property": ["Drawing of randomly displaced supercells: 2 s on 4 vCPUs (AMD EPYC).", "Our DFT code, r²SCAN single point, 74 runs: from 11 s (80 atoms, 4 k-points) to 50 s (100 atoms, 2×2×2 k-mesh) on 16 vCPUs (AMD EPYC), summing to 30 min.", "Our DFT code, r²SCAN DFPT permittivity and Born charges with their ground state (20 atoms, 48 k-points, 336-point k-mesh for the field's response in a reduced basis): 10 min on 16 vCPUs (AMD EPYC).", "phono3py and FourPhonon, phonon Boltzmann transport with three-phonon scattering and randomly sampled four-phonon processes, after a fit of force constants to given forces (20 atoms, 325 three-phonon q-points): 7.4 min on 16 vCPUs (AMD EPYC).", "Together these used 13 vCPU-hours."]}}